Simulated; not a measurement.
{"property": "migration barrier of a dopant or an impurity", "host": "HfO2", "host_structure": "monoclinic", "guest": "Ag", "defect": "interstitial Ag", "charge": 2, "unpaired_electrons": 1, "choice_of_charge": "A rough first look in r²SCAN tried the charges +2, +1 and 0. This one was taken as the lowest of those over part of the gap. It needn't be the stable one at a given Fermi level.", "definition": "The highest point of the lowest path that was found on which the guest can travel without end in at least one direction, counted from the defect's lowest form (a form is a relaxed local minimum), at a fixed charge and spin. As for diffusion in equilibrium, the path needn't pass through that form, though a guest that starts there has to get out of it first. The guest may take a host atom's site while that atom stays beside it (within 3.3 Å for the lowest form, unless the path has a lower one, and about 4.7 Å on the way, or 0.3 Å more in the larger cell). It leaves out the energy to form the defect, and any trapping at others.", "method": "Plane-wave PAW DFT in our DFT code, on the host's r²SCAN lattice, with the supercell fixed and all atoms free. Forms were relaxed from many starts and joined by climbing-image elastic bands, in r²SCAN at 420 eV, in 96 sites with one mean-value k-point. The search then went on from its low forms and hops in 240 sites with the Γ point. In all it took 143 relaxations and 88 bands in r²SCAN. r²SCAN's barrier is from single points on the deciding structures, at 520 eV with one mean-value k-point. HSE06's adds to each of those the change from r²SCAN to HSE06 in the 96-site cell, where both relaxed the forms and the bands. HSE06 had no search of its own. The number of unpaired electrons was held, and a path on which it changes could be lower. A charged cell has a uniform background, and no correction, which would nearly cancel in a barrier. There is no zero-point, thermal, spin–orbit or added dispersion term.", "known_errors": "Against measured barriers of interstitials, r²SCAN missed 13 in covalent semiconductors, mostly silicon, by 0.11 eV on average (at worst 0.75 too low); 5 of H, Li and He in TiO₂, SnO₂ and In₂O₃ by 0.42 eV on average (at worst 1.15 too low); and 10 loosely measured ones, most in nitrides, by 0.43 eV on average (at worst 1.15 too low). HSE06 did about as well. None was of a halogen or in HfO₂, ZrO₂ or Al₂O₃, and a measured barrier can include trapping or be along a harder direction. The search can miss a lower form or path. A second one, with other random starts and twice the effort, moved 3 of 97 barriers by over 0.1 eV. VASP, on the same structures, came within 0.02 eV of 18 r²SCAN barriers of closed-shell defects in hosts with a gap, on average, and 0.11 at worst.", "migration_barrier_eV": {"r2SCAN": 2.83, "HSE06": 2.85}, "r2SCAN_barrier_is_for_travel": "within the (1 0 0) plane", "directions": {"about": "These are r²SCAN's as relaxed, and those by extent count from form A. Directions and planes are in the conventional cell, and stand for their equivalents, which together may span more dimensions than one path does. All but the lowest had a lighter search, and so are upper bounds.", "r2SCAN_barriers_by_extent_of_travel_eV": {"within the (1 0 0) plane": 2.83, "in all three dimensions": 2.97}}, "path": {"about": "Structures and energies here are r²SCAN's as relaxed, before the final single points, and energies count from form A. A letter stands for all of a form's copies by symmetry, and a hop may be taken either way. Up to five of the lowest forms are listed, with those on the path. Other atoms than those named may lie well off their sites.", "forms": {"A": {"r2SCAN_energy_eV": 0.0, "is": "Ag between the sites. Nearest to the guest are 4 O at 2.08 to 2.09 Å and 1 Hf at 2.60 Å."}, "B": {"r2SCAN_energy_eV": 1.71, "is": "Ag between the sites, with a displaced Hf atom 2.8 Å from it. Nearest to the guest are 4 O at 1.98 to 2.28 Å."}, "C": {"r2SCAN_energy_eV": 2.06, "is": "Ag 0.7 Å from a site of Hf, with a displaced Hf atom 2.5 Å from it. Nearest to the guest are 5 O at 2.05 to 2.36 Å and 1 Hf at 2.51 Å."}, "D": {"r2SCAN_energy_eV": 2.12, "is": "Ag between the sites. Nearest to the guest are 4 O at 2.04 to 2.15 Å."}, "E": {"r2SCAN_energy_eV": 2.33, "is": "Ag between the sites. Nearest to the guest are 4 O at 2.07 to 2.10 Å and 1 O at 2.55 Å."}, "F": {"r2SCAN_energy_eV": 2.73, "is": "Ag between the sites. Nearest to the guest are 3 O at 1.98 to 2.14 Å and 2 O at 2.38 to 2.47 Å."}}, "hops": [{"hop": 1, "between": ["F", "A"], "largest_moves": "Hf by 1.4 Å and Ag by 1.1 Å", "r2SCAN_energies_along_it_eV": [2.73, 2.78, 2.6, 2.59, 0.78, 0.0]}, {"hop": 2, "between": ["F", "B"], "largest_moves": "Ag by 1.6 Å", "r2SCAN_energies_along_it_eV": [2.73, 2.83, 2.43, 1.85, 1.71], "is_the_highest": true, "its_moments_or_occupations_change_on_the_way": true}, {"hop": 3, "between": ["B", "A"], "largest_moves": "Ag by 3.0 Å and Hf by 1.6 Å", "r2SCAN_energies_along_it_eV": [1.71, 2.05, 2.21, 2.78, 2.17, 1.87, 0.0]}], "a_sequence_of_hops_that_repeats": [1, 2, 3], "at_the_highest_saddle": "Nearest to the guest are 4 O at 1.99 to 2.26 Å."}, "r2SCAN_as_relaxed_by_sites_in_the_supercell_eV": {"96": 2.93, "240": 2.83, "96, for the larger cell's form and saddle": 2.93}, "structures": {"about": "The cells are the host's r²SCAN ones. The atoms are those within 4.5 Å of the guest, in Å from it, as r²SCAN relaxed them. The saddle needn't lie beside the lowest form.", "space_group": "P2_1/c (14)", "conventional_cell_ang": [[5.114, 0.0, 0.0], [0.0, 5.182, 0.0], [-0.871, 0.0, 5.223]], "supercell_ang": [[-3.373, 10.363, -10.446], [3.373, 10.363, 10.446], [14.471, 0.0, 5.223]], "lowest_form": ["Ag 0.00 0.00 0.00", "O 0.05 -0.94 -1.85", "O -0.06 0.95 1.85", "O -0.58 -1.79 0.91", "O 0.56 1.79 -0.91", "Hf 1.93 0.22 -1.73", "Hf -1.94 -0.21 1.72", "O 2.33 -1.25 -0.17", "O -2.34 1.26 0.16", "Hf -1.30 -2.47 -1.09", "Hf 1.29 2.47 1.09", "O 2.82 1.27 0.06", "O -2.83 -1.26 -0.06", "Hf 1.26 -2.85 1.10", "Hf -1.27 2.86 -1.11", "O 1.84 -1.31 2.46", "O -1.85 1.32 -2.46", "O 0.47 -3.45 -0.79", "O -0.48 3.46 0.79", "O -0.99 -0.85 3.46", "O 0.98 0.86 -3.46", "Hf 3.46 -0.21 1.50", "Hf -3.47 0.22 -1.50", "O 2.32 1.35 2.68", "Hf 0.79 0.21 3.71", "O -2.34 -1.34 -2.69", "Hf -0.80 -0.20 -3.72", "O 2.81 -1.32 -2.79", "O -2.82 1.33 2.78", "O 3.35 1.39 -2.58", "O -3.36 -1.38 2.57"], "highest_saddle": ["Ag 0.00 0.00 0.00", "O 1.22 1.47 -0.53", "O 1.43 -1.56 0.34", "O -1.24 -1.39 -1.18", "O -1.42 -1.08 1.38", "O -1.49 1.56 -1.33", "O -1.95 1.44 1.19", "Hf -2.70 -0.01 -0.33", "Hf -0.37 2.69 0.16", "Hf 2.76 0.04 -0.30", "Hf -0.41 -2.79 0.13", "O 0.38 1.94 2.06", "O 1.88 -0.64 -2.13", "Hf -0.82 0.44 2.82", "O 0.93 -0.66 3.00", "Hf 0.87 0.18 -3.61", "O 3.27 1.47 1.14", "Hf 2.11 -2.17 2.32", "O 0.39 -3.28 2.03", "O 1.28 2.06 -3.18", "O 1.35 3.78 0.48", "O 3.70 -1.05 1.33", "O -3.37 -0.67 -2.21", "O -3.79 -1.52 0.46", "O -0.62 -1.15 -3.91", "Hf -2.18 -2.20 -2.88", "O 3.71 1.54 -1.51", "O 0.83 -4.17 -0.58", "O -1.50 -3.79 -1.52", "Hf 2.12 3.02 2.32", "O -0.96 4.08 -1.28", "O -1.95 -3.77 1.12", "Hf -3.02 -2.17 2.34"]}, "warnings_in_any_run_including_those_set_aside": {"cutoff_below_recommended": "The cutoff of 420 eV is below the recommended 500 eV.", "lost_moment": "An atom or the cell lost its initial magnetic moment.", "changed_spin": "The magnetic moment of an atom or the cell changed by 0.1 Bohr magnetons between two SCF runs.", "changed_orbitals": "An atom's p, d or f electrons moved to other orbitals or atoms between two SCF runs.", "neb_electronic_states": "The barrier may be based on energies from two different electronic states.", "neb_end_point": "The last end point is at least 2.844 eV higher than another geometry on the same side of the energy maximum, so the barrier from this end point is underestimated."}, "run_times": ["a first look at one charge, with several r²SCAN relaxations side by side, in our DFT code (97 atoms): 879 s on 16 vCPUs (AMD EPYC).", "a stretch of the search, which is many r²SCAN relaxations and elastic bands, in our DFT code, 8 runs (97 to 241 atoms): 3,797 to 6,767 s each on 16 vCPUs (AMD EPYC).", "r²SCAN single point, in our DFT code, 2 runs (97 atoms): 35 to 40 s each on 16 vCPUs (AMD EPYC).", "r²SCAN single point, at the higher cutoff and on the finer mesh, in our DFT code, 5 runs (241 atoms): 295 to 503 s each on 16 vCPUs (AMD EPYC, Intel Xeon).", "relaxations in r²SCAN and then in HSE06, in our DFT code (97 atoms): 347 s on 16 vCPUs (AMD EPYC).", "elastic bands in r²SCAN and then in HSE06, with their ends' relaxations, in our DFT code, 4 runs (97 atoms): 1,689 to 3,359 s each on 16 vCPUs (AMD EPYC).", "HSE06 single point, in our DFT code (97 atoms): 278 s on 16 vCPUs (AMD EPYC)."]}